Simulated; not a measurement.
{"formula": "LaAlO3", "space_group": "Pm-3m", "property": "effective masses", "method": {"name": "r²SCAN without spin–orbit coupling or phonons, as the bare bands' conductivity masses, averaged over each edge's carriers at 300 K", "program": "The DFT code and BoltzTraP2 26.3.1", "known_error": "In our tests against HSE06 with spin–orbit coupling, r²SCAN's mean masses were 8% off for the electrons of 12 semiconductors and 13% off for the holes of nine, which were mostly too light."}, "notes": ["The distance to the next band is the least at one k-point, among the states within 0.1 eV of the edge.", "The remaining notes are on the crystal's structure and ground state.", "A measured crystal that otherwise matches it is reported with a distortion to a lower symmetry, which the calculated one lacks.", "The gap in r²SCAN is typically 20 to 30% too narrow, by our tests."], "structure": {"cell": {"a": 3.787}, "sites": [["La", "1a", 0, 0, 0], ["Al", "1b", 0.5, 0.5, 0.5], ["O", "3c", 0, 0.5, 0.5]], "relaxed_in": "r²SCAN", "starting_structure": "a calculated one from the Materials Project"}, "values": {"electron_mass_mₑ": 0.59, "electron_density_of_states_mass_mₑ": 0.91, "effective_density_of_conduction_states_at_300_K_per_cm3": 2.2e+19, "conduction_bottom_at": "Γ", "distance_to_the_next_conduction_band_eV": 0.0, "hole_mass_mₑ": 1.6, "hole_density_of_states_mass_mₑ": 7.0, "effective_density_of_valence_states_at_300_K_per_cm3": 4.7e+20, "valence_top_at": "R", "distance_to_the_next_valence_band_eV": 0.0}, "ground_state": {"method": "r²SCAN", "program": "dft", "energy_above_hull_meV_per_atom": 0, "magnetic_order": "none"}, "notes_on_the_results": {"notes": ["Two bands meet at the conduction bottom.", "Three bands meet at the valence top."]}, "run_times": {"this_property": ["r²SCAN single point with band energies, 5 runs (5 atoms, 256 k-points): from 3 s (bands at 56 k-points) to 7 s (bands at 320 k-points) on 4 vCPUs, summing to 27 s.", "BoltzTraP2, band interpolation and Boltzmann transport (5 atoms, 5 bands, 532 irreducible k-points): 13 s on 4 vCPUs (Intel Xeon).", "Together these used 2.7 vCPU-minutes."]}}